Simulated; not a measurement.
{"step": "Cu(acac)2* → Cu(CH3C(O)CHC(CH2)O)(acac)* + H*", "covered_by": "Al*, 29 in the cell, or 15.9 a nm²", "abbreviations": {"acac": "acetylacetonate, C5H7O2"}, "face": "θ-CuAl₂(001)", "about": "Part of a network of reactions for the thermal atomic layer deposition of CuAl2 on itself. The slab was cut from the crystal at rev-vdW-DF2's lattice (a = 6.044, c = 4.870 Å), and is 7.1 Å thick, with its lowest 55% of atoms held and Al outermost. In rev-vdW-DF2 it had the lowest surface energy of 29 endings of 9 low-index faces that aren't polar, each in its smallest cell, at chemical potentials midway between those of the film's equilibria with its two neighbouring solids. In rev-vdW-DF2's tests of this slab with Cl, CO and an adatom, a finer k-mesh than the energies' moved an energy of adsorption by up to 0.07 eV (5.8%), a wider cell (where the site was the same) by 0.02 eV (1.8%), and more held layers by 0.10 eV (8.0%), where the percentages are of those energies' mean size. The film is taken to be this form of the crystal, though it may grow in another, or be amorphous.", "method": "Plane-wave PAW DFT in our DFT code. rev-vdW-DF2 made the structures and vibrations, from starts that learned potentials proposed, and r²SCAN+rVV10, optB88-vdW and RPBE are single points on those structures. optB88-vdW is close kin to rev-vdW-DF2, so their agreement shows little. RPBE has no dispersion, so it binds large fragments too weakly, to the slab and to each other. A star marks what is adsorbed. Energies are electronic, with no zero-point energy unless they say so. PET-MAD ran with D3 dispersion. The slab is Al80Cu30, with its lowest 60 atoms held, in a cell of 1.83 nm² by 27.5 Å, with a dipole correction. Its k-mesh is 2×2 shifted for structures and 3×3 for energies, which are extrapolated from a Gaussian smearing of 0.2 eV. Each energy had a search for lower electronic states. rev-vdW-DF2's also tested for a magnet, and the other methods have spin only where it found one. In a bond or a structure the slab's atoms are marked (s) and the layer's (l), and z is from the slab's highest atom under the layer alone. Atoms count as bonded within 1.22 times the sum of their covalent radii plus 0.1 Å, and hollows of different stacking aren't told apart. Wavenumbers are with the slab held still, so by the reduced mass the stretch of a bond to one of its atoms is too low, by up to about half where that atom is much the lighter. The layer is held still too, so the stretch of a heavy atom's bond to one of its light atoms can be several times too low. The layer serves as the surface. Its atoms stay near their places in the lowest arrangement found in which all touch the slab, and none of the slab's moves by over about 1.8 Å. Each energy is taken against that layer alone. Whatever the equation names is added to the whole layer. Whether such a layer would form, or last at a process's temperature, isn't tested here. Each reactant and product is at its lowest found, in a cell of its own with the whole layer. But Cu(acac)2* was sought by landing the free molecule, so a lower form may lie behind a barrier. A path may pass through such a form, and the values still count from the given one.", "the_layer_alone_in_rev-vdW-DF2": {"copies_by_their_bonds": {"Al to 4 Al and 1 Cu": 9, "Al to 2 Al": 7, "Al to 1 Al": 7, "no bond to the slab": 3, "Al to 3 Al": 2, "Al to 3 Al and 1 Cu": 1}, "contacts_of_bonding_length_between_copies": {"Al–Al": 73}}, "search": "The learned potential PET-MAD began 18 scans and 40 guesses with the bonds half made, and refined the lowest. DFT tried 2 of its lowest paths, and a lower one may exist. Moves between sites are taken to be faster than the step.", "known_errors": ["Against 15 barriers of small molecules on Ru, Rh, Ir and NiAl, derived from measurements (three are those of functionals that match molecular beams, one of them RPBE), the mean absolute error was 0.41 eV (46% of the mean size) in rev-vdW-DF2, 0.50 (55%) in r²SCAN+rVV10, 0.35 (39%) in optB88-vdW and 0.16 (18%) in RPBE. On average rev-vdW-DF2 put the 7 from the gas 0.56 eV (77%) too low, the 5 splittings on the surface 0.29 eV (31%) too low and the 3 recombinations 0.28 eV (22%) too high. In rev-vdW-DF2, 29 differences between them of over 0.2 eV (0.87 on average) were 58% off, and 86% had the right sign. So rev-vdW-DF2 missed our pass mark (0.2 eV and 25%, with differences under 50% off and 85% right in sign). RPBE met it. Trends between faces are barely tested. No measured case had a halogen, a precursor or a large ligand, or was on Mo or a silicide.", "In all 26 whole reactions that were checked against tabulated enthalpies (of metal halides, carbonyls and RuO₄), all four methods put the way from the gaseous precursor to the film too far uphill, by a mean 1.6 to 1.9 eV a molecule (47% to 57% of the mean size). Their spread doesn't show this error, and how it's shared among the steps is unknown.", "That check is of clean faces. Among spectators only two values were checked, water's binding among O on Ru and CO's barrier to burning among O on Rh (with 0.44 of a layer, against the measured 0.5), and the mean absolute error was 0.18 eV (20% of the mean size) in rev-vdW-DF2, 0.33 (37%) in r²SCAN+rVV10, 0.18 (21%) in optB88-vdW and 0.27 (30%) in RPBE. These are too few for a pass.", "A lower arrangement may exist. A fragment that is no step's reactant has seldom had such a start.", "Of 161 random states and tops on covered faces, a search twice as long from another seed found one lower by over 0.1 eV for 29 (18%), by 1.12 eV at most, and only a higher one for 25. It found one for 1 of the 2 that had none.", "In 14 random cases with no spin in the narrower cells, VASP's r²SCAN+rVV10 gave the saddles' heights over their two ends within 0.008 eV of this program's on average (1.0% of their mean size), and 0.04 eV at worst."], "outcome": "The top is a saddle that was converged on DFT's forces, with a negative curvature along its mode. DFT relaxations from its two sides gave the structures before and after it. Those could stop at 0.05 eV/Å, so either may be a shelf and no true minimum.", "top_above_the_reactants_eV": {"covered": {"rev-vdW-DF2": 1.25, "r²SCAN+rVV10": 1.28, "optB88-vdW": 1.29, "RPBE": 1.52, "range": "0.27 eV, 20% of their mean size (0.04 eV without RPBE)"}, "clean": {"rev-vdW-DF2": 1.11, "r²SCAN+rVV10": 1.38, "optB88-vdW": 1.16, "RPBE": 0.87}}, "top_above_the_free_molecule_eV": {"covered": {"rev-vdW-DF2": -3.05, "r²SCAN+rVV10": -3.1, "optB88-vdW": -3.23, "RPBE": -1.05, "range": "2.18 eV, 84% of their mean size (0.18 eV without RPBE)", "signs": "agree"}, "clean": {"rev-vdW-DF2": -3.51, "r²SCAN+rVV10": -3.36, "optB88-vdW": -3.79, "RPBE": -1.34}}, "rise_of_the_top_from_the_clean_face_eV": {"rev-vdW-DF2": 0.46, "r²SCAN+rVV10": 0.26, "optB88-vdW": 0.56, "RPBE": 0.28, "range": "0.30 eV, 77% of their mean size (0.30 eV without RPBE)", "signs": "agree"}, "rates": {"about": "By transition-state theory, at kT/h over the highest in free energy of the top and the two sides, with no tunnelling, diffusion or count of equivalent paths. Where two fragments meet, a constant is per site, and is to be multiplied by both coverages. The adsorbate's atoms vibrate harmonically on a rigid slab, with imaginary modes and those under 50 cm⁻¹ raised to that, which understates the entropy of what is loosely bound. They leave out the layer's own vibrations and the entropy of its arrangements. The products apart have no energy here, so no rise to them is counted.", "°C": [200, 300, 400], "forward": {"rev-vdW-DF2_zero_point_change_to_the_top_eV": -0.19, "rev-vdW-DF2_prefactor_over_the_top_at_300_°C_per_s": "8.0e+11", "log10_rate_constant_per_s": {"rev-vdW-DF2": [0.6, 2.6, 4.0], "r²SCAN+rVV10": [0.2, 2.3, 3.8], "optB88-vdW": [0.2, 2.2, 3.7], "RPBE": [-2.2, 0.3, 2.0], "range": [2.8, 2.3, 2.0], "range_without_RPBE": [0.4, 0.4, 0.3]}}, "from_the_gas": {"about": "Of an ideal gas that is trapped at every collision, and then either leaves or takes this step, on 15 sites a nm².", "collisions_per_site_and_s_at_10_Pa": [5000.0, 4500.0, 4200.0], "log10_chance_per_collision": {"rev-vdW-DF2": [0.0, 0.0, 0.0], "r²SCAN+rVV10": [0.0, 0.0, 0.0], "optB88-vdW": [0.0, 0.0, 0.0], "RPBE": [0.0, 0.0, 0.0], "range": [0.0, 0.0, 0.0], "range_without_RPBE": [0.0, 0.0, 0.0]}}}, "in_rev-vdW-DF2": {"apart": {"Cu(acac)2*": "Cu to 4 Al; O to 1 Al (×3)"}, "along_the_path": {"before": {"eV_against_the_top_on_the_structures_mesh": -1.22, "parting_C16–H18_Å": 1.1, "bonded": "Cu to 4 Al; O to 1 Al (×3)"}, "top": {"eV_against_the_top_on_the_structures_mesh": 0.0, "parting_C16–H18_Å": 1.66, "bonded": "Cu to 4 Al; O to 1 Al (×3); H to 2 Al"}, "after": {"eV_against_the_top_on_the_structures_mesh": -0.97, "parting_C16–H18_Å": 2.53, "bonded": "Cu to 4 Al; O to 1 Al (×3); C to 1 Al; H to 1 Al"}}, "at_the_top": {"bonds_to_the_slab_Å": {"Cu1–Al(l)": [2.43, 2.5, 2.51, 2.57], "O7–Al(l)": [1.85], "O15–Al(l)": [1.88], "H18–Al(l)": [1.88, 1.99], "O21–Al(l)": [1.78]}, "own_bonds_Å": {"C2–C6": 1.49, "C6–O7": 1.3, "C6–C8": 1.4, "C8–C10": 1.4, "C10–C11": 1.49, "C10–O15": 1.31, "C16–C20": 1.42, "C20–O21": 1.34, "C20–C22": 1.42, "C22–C24": 1.41, "C24–C25": 1.51, "Cu1–O29": 1.96, "C24–O29": 1.29}, "bader_charge_e": -3.44, "bader_charges_e": {"Cu1": -0.65, "C2": 0.01, "C6": 0.72, "O7": -1.31, "C8": -0.04, "C10": 0.68, "C11": 0.0, "O15": -1.31, "C16": -0.12, "C20": 0.58, "O21": -1.34, "C22": -0.08, "C24": 0.76, "C25": 0.01, "O29": -1.15}, "work_function_eV": {"the_layer_alone": 4.29, "with_it": 3.72}, "wavenumbers_cm-1": "1096i 41 48 50 56 67 81 88 107 112 115 124 125 132 143 149 150 180 195 207 217 258 274 280 352 376 407 448 453 499 519 520 562 565 629 636 654 670 767 785 817 868 912 929 935 949 996 998 999 1008 1009 1012 1029 1121 1167 1174 1272 1280 1323 1327 1338 1343 1349 1393 1400 1407 1413 1418 1420 1424 1451 1480 1489 1524 2906 2906 2919 2980 2984 2992 3025 3028 3052 3054 3077 3118 3118", "structure_Å": "Cu1 0.00 0.00 3.75; C2 1.03 6.04 6.23; H3 0.74 6.78 5.46; H4 0.47 6.24 7.15; H5 2.11 6.17 6.41; C6 0.77 4.67 5.69; O7 1.55 4.30 4.72; C8 -0.28 3.88 6.18; H9 -0.90 4.28 6.98; C10 -0.52 2.57 5.75; C11 -1.60 1.73 6.34; H12 -1.19 0.75 6.64; H13 -2.35 1.52 5.55; H14 -2.10 2.22 7.18; O15 0.17 2.01 4.79; C16 4.34 -2.19 5.13; H17 5.19 -1.51 5.06; H18 4.76 -2.79 3.64; H19 4.52 -3.15 5.63; C20 3.06 -1.60 5.28; O21 2.93 -0.32 4.88; C22 1.96 -2.35 5.76; H23 2.21 -3.34 6.14; C24 0.61 -1.96 5.90; C25 -0.35 -2.92 6.58; H26 0.15 -3.82 6.97; H27 -0.86 -2.40 7.40; H28 -1.12 -3.22 5.85; O29 0.08 -0.86 5.51; Al(l) 0.71 -1.62 2.08; Al(l) 0.29 1.01 1.47; Al(l) 2.51 0.08 3.20; Al(l) -1.94 -0.59 2.28; Al(l) 1.14 2.98 3.50; Al(l) 3.27 -2.65 2.50; Al(l) 5.95 -3.31 2.13"}}, "doubts": ["Some of these results are doubtful; see the notes after them."], "notes_on_the_results": {"doubts": ["Cu(acac)2* is 0.62 eV higher in rev-vdW-DF2 in the lowest pose found with no bond past the usual limit.", "In rev-vdW-DF2 2 of 4 starts of Cu(acac)2* didn't stay as they were. The lowest of those became Cu* + 2 acac*, 1.10 eV below the given state, which may be short-lived.", "On PET-MAD 40 of 112 starts of Cu(acac)2* broke up, so it may split as it lands. Its state is only the lowest that stayed whole.", "Cu(acac)2* on the clean face moves an atom of the slab by 0.89 Å, so it doesn't simply lie on the face as that was cut.", "On PET-MAD 29 of 64 starts of Cu(acac)2* on the clean face broke up, so it may split as it lands. Its state is only the lowest that stayed whole."]}, "run_times": ["a search for a fragment's layers with the learned potential PET-MAD (140 atoms): 4,751 s on 16 vCPUs (AMD EPYC).", "anneals by molecular dynamics, and relaxations with a learned potential, and not DFT (139 atoms): 157 s on one shared H100.", "relaxations with a learned potential, and not DFT (139 atoms): 3 s on one shared H100.", "rev-vdW-DF2 relaxation of a slab in our DFT code, 4 runs (139 atoms): 76 to 296 s each on 16 vCPUs (AMD EPYC, Intel Xeon).", "rev-vdW-DF2 single point on a slab in our DFT code, with a search for lower electronic states, 4 runs (139 to 168 atoms): 48 to 547 s each on 16 vCPUs (AMD EPYC, Intel Xeon).", "a search for a fragment's poses with the learned potential PET-MAD (168 atoms): 3,592 s on 16 vCPUs (AMD EPYC).", "a search for a step's saddles with the learned potential PET-MAD (168 atoms): 4,998 s on 16 vCPUs (Intel Xeon).", "rev-vdW-DF2 search for a saddle and its ends in our DFT code, with the learned potential PET-MAD choosing the steps (168 atoms): 2,454 s on 16 vCPUs (AMD EPYC).", "r²SCAN+rVV10 single point on a slab in our DFT code, with a search for lower electronic states, 2 runs (139 to 168 atoms): 370 to 671 s each on 16 vCPUs (AMD EPYC, Intel Xeon).", "optB88-vdW single point on a slab in our DFT code, with a search for lower electronic states, 2 runs (139 to 168 atoms): 62 to 93 s each on 16 vCPUs (AMD EPYC).", "RPBE single point on a slab in our DFT code, with a search for lower electronic states, 2 runs (139 to 168 atoms): 63 to 101 s each on 16 vCPUs (AMD EPYC).", "rev-vdW-DF2 force constants of an adsorbate by finite differences in our DFT code, 5 runs (168 atoms): 1,059 to 2,691 s each on 16 vCPUs (AMD EPYC, Intel Xeon)."]}